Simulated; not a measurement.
{"formula": "TiSe", "space_group": "Pnma", "property": "electric field gradients and quadrupole couplings", "method": {"name": "r²SCAN", "program": "dft", "known_error": "In our tests on 74 crystals, none a known magnet or with a U, 83 quadrupole couplings lay typically 10% from the measured ones, but small ones can be far off, and in four salts with nearly degenerate d orbitals Fe's Mössbauer splittings were mostly 1.6 to 3 times too large."}, "notes": ["The gradients are for atoms at rest. Vzz is the tensor's principal value of largest size. A coupling is the size of eQVzz/h, for the isotope's tabulated quadrupole moment Q (Stone, IAEA, INDC(NDS)-0833, 2021).", "The gradients are those of the magnetic state, whose order, uneven filling of the orbitals or slight distortion can give a site a gradient or an asymmetry that the structure's symmetry forbids. Where it makes a site's atoms differ, the largest is given. An NQR line leaves out the hyperfine field of that order, which would split it.", "The remaining notes are on the crystal's structure and ground state.", "A real form can lie above another if it is made at high pressure or temperature. DFT can also misrank two forms, as r²SCAN puts rutile above anatase, and hcp Co above bcc."], "caution": "Some of these results are doubtful; see the notes after them.", "structure": {"cell": {"a": 6.44, "b": 3.496, "c": 6.241}, "sites": [["Ti", "4c", 0.0058, 0.25, 0.192], ["Se", "4c", 0.2164, 0.25, 0.5834]], "relaxed_in": "r²SCAN", "starting_structure": "a measured one from the Crystallography Open Database"}, "values": {"sites": {"Ti": {"Vzz_1e21_V_per_m2": -0.93, "asymmetry": 0.31, "Vzz_axis": "towards a neighbouring Se", "isotope": "49Ti", "quadrupole_coupling_size_MHz": 5.57, "highest_NQR_line_MHz": 1.18}, "Se": {"Vzz_1e21_V_per_m2": 2.43, "asymmetry": 0.26}}}, "ground_state": {"method": "r²SCAN", "program": "dft", "energy_above_hull_meV_per_atom": 13, "magnetic_order": "antiferromagnetic"}, "notes_on_the_results": {"notes": ["At Se, a coarser mesh of k-points may change the gradient by up to a quarter, or by 0.04 × 10²¹ V/m² where it is small.", "The remaining notes are on the crystal's structure and ground state.", "The crystal lies 13 meV per atom above another structure of this formula, one built by analogy with a form of TiS, in space group P-6m2.", "DFT often gives a metal weak moments that the real one lacks, so this one's may not be real."]}, "run_times": {"this_property": ["r²SCAN single point with electric field gradients, 2 runs (8 atoms, spin-polarised): 61 s (1,274 k-points) and 3.5 min (2,754 k-points) on 16 vCPUs."]}}